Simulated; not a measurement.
{"formula": "Sr4SnN4", "space_group": "P-1", "property": "effective masses", "method": {"name": "r²SCAN without spin–orbit coupling or phonons, as the bare bands' conductivity masses, averaged over each edge's carriers at 300 K", "program": "The DFT code and BoltzTraP2 26.3.1", "known_error": "In our tests against HSE06 with spin–orbit coupling, r²SCAN's mean masses were 8% off for the electrons of 12 semiconductors and 13% off for the holes of nine, which were mostly too light."}, "notes": ["A carrier's mass is the harmonic mean over directions.", "The distance to the next band is the least at one k-point, among the states within 0.1 eV of the edge.", "Coordinates of k are in the reciprocal axes of the conventional cell."], "structure": {"cell": {"a": 6.413, "b": 6.499, "c": 9.521, "alpha": 71.56, "beta": 79.43, "gamma": 67.96}, "sites": [["Sr", "2i", 0.225, 0.4287, 0.327], ["Sr", "2i", 0.2293, 0.9573, 0.1092], ["Sr", "2i", 0.2614, 0.7726, 0.5215], ["Sr", "2i", 0.273, 0.5091, 0.932], ["Sn", "2i", 0.2843, 0.1512, 0.7439], ["N", "2i", 0.0212, 0.2983, 0.8927], ["N", "2i", 0.1005, 0.1709, 0.5759], ["N", "2i", 0.4844, 0.3678, 0.6936], ["N", "2i", 0.4924, 0.8213, 0.8638]], "relaxed_in": "r²SCAN", "starting_structure": "a calculated one from the Materials Project"}, "values": {"electron_mass_mₑ": 0.28, "electron_masses_by_direction_mₑ": {"at 5° from the normal to the bc plane": 0.26, "at 9° from the normal to the ab plane": 0.27, "at 4° from b": 0.31}, "electron_density_of_states_mass_mₑ": 0.27, "effective_density_of_conduction_states_at_300_K_per_cm3": 3.5e+18, "conduction_bottom_at": "Γ", "distance_to_the_next_conduction_band_eV": 1.56, "hole_mass_mₑ": 1.8, "hole_masses_by_direction_mₑ": {"at 26° from [1−10]": 1.5, "at 21° from [11−1]": 1.9, "at 11° from [1−11]": 2.3}, "hole_density_of_states_mass_mₑ": 2.0, "effective_density_of_valence_states_at_300_K_per_cm3": 7.1e+19, "valence_top_at": "zone-boundary point k = (0.5, 0.5, 0)", "distance_to_the_next_valence_band_eV": 0.06}, "ground_state": {"method": "r²SCAN", "program": "dft", "energy_above_hull_meV_per_atom": 30, "magnetic_order": "none"}, "notes_on_the_results": {"notes": ["The remaining notes are on the crystal's structure and ground state.", "At its size, the gap in r²SCAN is typically 20 to 40% too narrow, by our tests, and can be under half the real one."]}, "run_times": {"this_property": ["r²SCAN single point with band energies, 5 runs (18 atoms, 32 k-points): from 14 s (bands at 85 k-points) to 35 s (bands at 320 k-points) on 16 vCPUs (AMD EPYC), summing to 1.9 min.", "BoltzTraP2, band interpolation and Boltzmann transport (18 atoms, 7 bands, 608 irreducible k-points): 10 s on 4 vCPUs (AMD EPYC).", "Together these used 31 vCPU-minutes."]}}